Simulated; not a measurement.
{"material": "RuB₂ on ZnO(10-10)", "family": "contacts to zinc oxide and gallium oxide", "design": {"semiconductor": "ZnO", "face": "(10-10)", "contact": "RuB2"}, "name": "RuB₂ on ZnO(10-10)", "semiconductor": "ZnO", "semiconductor_face": "(10-10)", "contact": "RuB2", "contact_structure": "relaxed from COD 1510818", "contact_space_group": "Pmmn", "spin": "none, so any magnetic order is left out", "terminating_element": null, "segregated_element": null, "method": "Periodic cells of alternating semiconductor and contact, each with two interfaces and its own orientation of the contact, which takes the strain. The learned potential PET-MAD chose each cell's endings and arrangement. Our DFT code then relaxed all but the semiconductor's middle in r²SCAN (PAW, 480 eV). A barrier joins r²SCAN's Fermi level to the bulk's HSE06 band edges through the electrostatic potential in that middle, with spin–orbit coupling in the valence edge. It and the interface energy are means of the cell's two interfaces. The interface energy is against the bulk semiconductor and the strained contact, whose strain energy is the learned potential's, at the chemical potentials given, which are in the middle of any range that is left free, and against the pure element for any added atoms. That with no reservoir has each cell at the potentials that favour it least, of those that the two crystals allow. A relaxation has settled once its forces are under 0.12 eV/Å and the next step promises under 0.03 eV, or once they are under 0.35 eV/Å and two steps have gained under 0.03 eV.", "check_against_measurements": {"summary": "This method failed its comparison with measurements on such contacts. Against published electron barriers of 28 contacts on ZnO and β-Ga₂O₃, it was 0.57 eV off (root mean square), and 0.28 eV too low on average. The difference between two contacts was 0.75 eV off, which is worse than the 0.25 eV of predicting none, as it makes barriers vary with the metal far more than measured ones do. Compounds and interface energies are unchecked. That comparison came before the search was made to favour stoichiometric faces, and a rerun of most of its cases was still worse than predicting none. The calculated gaps of ZnO and β-Ga₂O₃ are only 2.50 and 4.19 eV, against a measured 3.35 (as quoted in Allen's thesis, University of Canterbury, 2008) and 4.88 (as quoted by Mock et al., Physical Review B 96, 245205, 2017), so hole barriers are probably too low. So these values are this method's, and aren't known to be a real contact's.", "properties": {}}, "notes": ["with one cell, the barrier is that of the arrangement found, and another search could give a different one", "every interface is clean and at 0 K; the search lets the outer 3 to 4 Å of each crystal mix, which for a reactive metal can take up most or all of the contact, as that may be only 11 Å thick", "the search is short and can miss the lowest arrangement, and the barriers have no image lowering or band bending", "the k-mesh is shifted to leave out the zone's centre, so states at a band's very edge aren't sampled; a negative barrier means that the Fermi level lies in the band, and its size is rough", "VASP supplied the band edges' small steps from the k-mesh to the true extrema, and the spin–orbit shift", "in choosing the cells, any more or less O than a stoichiometric face has was priced at whichever end of the semiconductor's range of chemical potentials favours it least"], "caution": "Some of these results are doubtful; see the notes after them.", "electron_barrier_eV": -0.06, "hole_barrier_eV": 2.56, "hse06_band_gap_eV": 2.5, "interface_energy_J_per_m2": 1.65, "interface_energy_with_no_reservoir_J_per_m2": 1.69, "values_are": "means over the cells", "cells_without_a_result": 0, "barrier_standard_error_eV": 0.27, "barrier_standard_error_is": "from the 0.27 eV by which such a contact's cells usually scatter", "chemical_potentials_against_the_elements_eV": {"Zn": -1.64, "O": -1.64, "Ru": -0.47, "B": -0.23}, "cells": [{"contact_face": "(111)", "contact_strains_percent": [0.5, -1.9], "area_angstrom2": 50.8, "formula": "B49O54Ru24Zn54", "electron_barrier_eV": -0.06, "hole_barrier_eV": 2.56, "interface_energy_J_per_m2": 1.65, "rough_electron_barriers_at_the_semiconductors_upper_and_lower_faces_from_the_field_in_its_middle_eV": [0.01, -0.14], "k_mesh": [4, 4, 1], "largest_force_eV_per_angstrom": 0.08, "relaxation_settled": true, "thickest_mixed_layer_angstrom": 0.0, "contact_atoms": 73, "contact_atoms_over_3.6_angstrom_from_the_semiconductors": 48, "structure_from_the_learned_potential": {"lattice_angstrom": [[3.239, 5.226, 0.0], [-6.478, 5.226, 0.0], [0.283, -3.622, 39.257]], "species": ["Ru", "Ru", "B", "B", "B", "B", "B", "B", "Ru", "Ru", "B", "B", "Ru", "B", "B", "Ru", "B", "B", "B", "Zn", "O", "Zn", "Zn", "O", "O", "O", "Zn", "O", "O", "Zn", "Zn", "Zn", "Zn", "O", "O", "Zn", "O", "O", "O", "O", "Zn", "Zn", "Zn", "O", "O", "O", "Zn", "Zn", "Zn", "Zn", "O", "Zn", "O", "Zn", "O", "Zn", "O", "Zn", "O", "Zn", "O", "Zn", "O", "Zn", "O", "Zn", "O", "Zn", "O", "Zn", "O", "Zn", "O", "Zn", "O", "Zn", "O", "Zn", "O", "Zn", "O", "Zn", "O", "Zn", "O", "Zn", "O", "Zn", "O", "Zn", "O", "Zn", "O", "Zn", "O", "Zn", "O", "Zn", "Zn", "Zn", "O", "O", "O", "Zn", "Zn", "Zn", "O", "O", "O", "O", "O", "Zn", "O", "Zn", "Zn", "Zn", "Zn", "O", "Zn", "O", "O", "O", "O", "Zn", "O", "Zn", "Zn", "B", "B", "B", "B", "Ru", "Ru", "B", "Ru", "Ru", "B", "B", "B", "B", "B", "B", "B", "Ru", "Ru", "Ru", "Ru", "B", "B", "B", "B", "B", "B", "B", "B", "Ru", "Ru", "Ru", "Ru", "B", "B", "B", "B", "B", "B", "B", "B", "Ru", "Ru", "Ru", "Ru", "B", "B", "B", "B", "B", "B", "B", "B", "Ru", "Ru"], "cartesian_positions_angstrom": [[-3.578, 3.029, -16.26], [1.318, 3.015, -16.25], [-5.047, 4.61, -16.149], [-0.2, 4.601, -16.14], [-0.268, 1.702, -15.587], [-1.887, 6.909, -15.58], [-0.21, 6.238, -15.301], [-5.068, 6.232, -15.239], [-1.87, 4.845, -14.874], [-3.43, 10.081, -14.812], [-1.817, 8.606, -14.697], [-0.21, 3.407, -14.661], [-1.886, 2.031, -14.272], [1.403, 3.53, -14.213], [-3.416, 3.432, -14.13], [-3.495, 7.248, -14.111], [-5.032, 5.847, -13.418], [1.296, 5.831, -12.946], [-2.526, 6.066, -12.842], [-1.753, 8.408, -12.488], [-5.314, 5.348, -12.234], [-1.759, 3.158, -12.173], [1.836, 3.105, -12.15], [-1.982, 5.33, -11.955], [1.132, 5.092, -11.912], [-1.596, 8.408, -10.496], [-4.873, 5.187, -10.276], [-1.598, 3.196, -10.27], [1.652, 3.102, -10.247], [1.579, 5.098, -9.996], [-1.621, 5.163, -10.005], [-0.038, 7.821, -9.395], [-3.148, 7.783, -9.374], [0.001, 0.549, -9.325], [-3.302, 5.81, -9.314], [0.003, 2.517, -9.338], [-0.022, 5.853, -9.235], [-3.214, 8.429, -7.526], [-3.248, 3.212, -7.53], [0.003, 3.207, -7.503], [-3.267, 5.188, -7.41], [-3.226, 10.405, -7.407], [-0.008, 5.18, -7.348], [1.631, 5.837, -6.53], [-1.645, 5.835, -6.524], [-4.866, 5.848, -6.522], [-4.842, 7.825, -6.547], [-1.629, 2.594, -6.549], [-1.611, 7.813, -6.533], [-1.623, 5.217, -4.632], [-1.62, 3.239, -4.699], [-4.859, 5.224, -4.635], [-1.618, 8.47, -4.693], [1.622, 5.222, -4.635], [1.622, 3.244, -4.698], [-3.239, 2.62, -3.74], [0.0, 5.866, -3.74], [-3.239, 7.846, -3.74], [-3.239, 5.866, -3.74], [0.0, 2.62, -3.74], [0.0, 0.64, -3.74], [0.0, 5.233, -1.87], [0.0, 3.253, -1.87], [-3.239, 5.233, -1.87], [-3.239, 3.253, -1.87], [0.0, 0.008, -1.87], [-3.239, 8.479, -1.87], [-1.619, 2.62, -0.935], [1.619, 5.866, -0.935], [-1.619, 7.846, -0.935], [-1.619, 5.866, -0.935], [1.619, 2.62, -0.935], [-4.858, 5.866, -0.935], [1.619, 5.233, 0.935], [1.619, 3.253, 0.935], [-1.619, 5.233, 0.935], [-1.619, 3.253, 0.935], [-4.858, 5.233, 0.935], [-1.619, 8.479, 0.935], [0.0, 2.62, 1.87], [0.0, 0.64, 1.87], [-3.239, 2.62, 1.87], [0.0, 5.866, 1.87], [-3.239, 7.846, 1.87], [-3.239, 5.866, 1.87], [0.0, 0.008, 3.74], [-3.239, 8.479, 3.74], [0.0, 5.233, 3.74], [0.0, 3.253, 3.74], [-3.239, 5.233, 3.74], [-3.239, 3.253, 3.74], [1.617, 2.611, 4.64], [-4.859, 5.857, 4.696], [-1.618, 2.61, 4.638], [1.617, 5.856, 4.695], [-1.617, 7.839, 4.638], [-1.619, 5.86, 4.69], [-1.616, 5.213, 6.537], [1.612, 5.218, 6.548], [-4.867, 5.219, 6.553], [-1.607, 3.237, 6.519], [-1.6, 8.464, 6.521], [1.61, 3.237, 6.526], [-3.234, 7.808, 7.363], [0.022, 7.809, 7.4], [-0.004, 2.594, 7.428], [-3.232, 5.831, 7.51], [-0.012, 0.616, 7.517], [-0.01, 5.83, 7.529], [-3.212, 8.451, 9.245], [-3.196, 3.189, 9.296], [-3.226, 5.155, 9.349], [0.006, 3.242, 9.32], [3.183, 5.199, 9.376], [-0.005, 5.215, 9.391], [-1.618, 7.693, 10.019], [-4.829, 7.789, 10.074], [-4.863, 5.835, 10.253], [-1.591, 2.603, 10.24], [1.598, 5.874, 10.368], [-1.653, 5.762, 10.438], [-1.427, 8.545, 11.811], [1.897, 3.566, 11.844], [-4.789, 5.334, 12.11], [-1.318, 3.28, 12.124], [1.249, 5.436, 12.286], [-1.524, 5.363, 12.38], [-0.906, 7.853, 12.766], [-4.698, 7.981, 12.833], [-1.673, 2.7, 13.253], [-3.249, 5.226, 14.006], [0.036, 6.696, 14.01], [-4.8, 6.584, 14.166], [-1.608, 5.26, 14.566], [-0.062, 3.732, 14.687], [-1.614, 9.038, 14.755], [-6.353, 5.299, 14.791], [-1.609, 2.386, 15.103], [-3.249, 7.62, 15.175], [-1.577, 6.944, 15.453], [0.042, 1.73, 15.468], [-3.308, 9.246, 16.001], [-1.634, 4.041, 16.011], [-3.112, 5.598, 16.146], [1.757, 5.632, 16.143], [-0.007, 7.856, 16.744], [1.594, 2.648, 16.776], [-4.773, 4.207, 16.792], [0.088, 4.23, 16.731], [-0.001, 1.319, 17.336], [-1.614, 6.54, 17.316], [-4.781, 5.851, 17.603], [0.077, 5.848, 17.579], [-1.612, 8.169, 18.153], [-0.001, 2.963, 18.16], [-3.128, 9.742, 18.188], [-1.512, 4.517, 18.166], [-1.647, 1.562, 18.855], [-3.264, 6.787, 18.853], [-3.154, 3.14, 18.867], [1.699, 3.143, 18.882], [-4.865, 5.462, 19.439], [-0.009, 5.462, 19.431], [-3.157, 4.776, 19.691], [1.7, 4.778, 19.699], [-0.009, 7.099, 20.259], [-4.865, 7.099, 20.258], [-1.521, 8.676, 20.268], [0.098, 3.455, 20.282], [-0.029, 0.492, 20.963], [-1.65, 5.719, 20.961], [-1.552, 2.068, 20.977], [-3.165, 7.29, 20.973], [-3.248, 4.389, 21.534], [1.612, 4.386, 21.54], [-1.554, 3.698, 21.814], [-3.164, 8.921, 21.816], [1.603, 6.026, 22.354], [-3.24, 6.029, 22.372], [0.074, 7.621, 22.363], [-4.766, 7.593, 22.369]]}, "structure_relaxed_in_r2scan": {"lattice_angstrom": [[3.239, 5.226, 0.0], [-6.478, 5.226, 0.0], [0.244, -3.645, 39.248]], "species": ["Ru", "Ru", "B", "B", "B", "B", "B", "B", "Ru", "Ru", "B", "B", "Ru", "B", "B", "Ru", "B", "B", "B", "Zn", "O", "Zn", "Zn", "O", "O", "O", "Zn", "O", "O", "Zn", "Zn", "Zn", "Zn", "O", "O", "Zn", "O", "O", "O", "O", "Zn", "Zn", "Zn", "O", "O", "O", "Zn", "Zn", "Zn", "Zn", "O", "Zn", "O", "Zn", "O", "Zn", "O", "Zn", "O", "Zn", "O", "Zn", "O", "Zn", "O", "Zn", "O", "Zn", "O", "Zn", "O", "Zn", "O", "Zn", "O", "Zn", "O", "Zn", "O", "Zn", "O", "Zn", "O", "Zn", "O", "Zn", "O", "Zn", "O", "Zn", "O", "Zn", "O", "Zn", "O", "Zn", "O", "Zn", "Zn", "Zn", "O", "O", "O", "Zn", "Zn", "Zn", "O", "O", "O", "O", "O", "Zn", "O", "Zn", "Zn", "Zn", "Zn", "O", "Zn", "O", "O", "O", "O", "Zn", "O", "Zn", "Zn", "B", "B", "B", "B", "Ru", "Ru", "B", "Ru", "Ru", "B", "B", "B", "B", "B", "B", "B", "Ru", "Ru", "Ru", "Ru", "B", "B", "B", "B", "B", "B", "B", "B", "Ru", "Ru", "Ru", "Ru", "B", "B", "B", "B", "B", "B", "B", "B", "Ru", "Ru", "Ru", "Ru", "B", "B", "B", "B", "B", "B", "B", "B", "Ru", "Ru"], "cartesian_positions_angstrom": [[-3.553, 3.072, -16.264], [1.348, 3.054, -16.288], [-5.017, 4.645, -16.141], [-0.153, 4.64, -16.146], [-0.24, 1.755, -15.587], [-1.863, 6.962, -15.541], [-0.188, 6.285, -15.282], [-5.051, 6.302, -15.252], [-1.796, 4.886, -14.843], [-3.407, 10.148, -14.802], [-1.785, 8.662, -14.688], [-0.182, 3.446, -14.689], [-1.87, 2.047, -14.298], [1.416, 3.619, -14.226], [-3.387, 3.448, -14.102], [-3.493, 7.307, -14.118], [-5.057, 5.929, -13.417], [1.282, 5.769, -13.038], [-2.621, 6.106, -12.848], [-1.758, 8.436, -12.507], [-5.298, 5.391, -12.218], [-1.834, 3.128, -12.175], [1.756, 3.1, -12.174], [-2.103, 5.349, -11.953], [1.04, 5.123, -11.934], [-1.589, 8.449, -10.47], [-4.846, 5.238, -10.312], [-1.602, 3.226, -10.249], [1.643, 3.136, -10.243], [1.591, 5.152, -10.083], [-1.603, 5.204, -10.068], [-0.036, 7.849, -9.398], [-3.15, 7.817, -9.404], [0.003, 0.571, -9.334], [-3.285, 5.843, -9.304], [0.002, 2.543, -9.349], [-0.016, 5.877, -9.239], [-3.216, 8.444, -7.518], [-3.25, 3.23, -7.505], [0.002, 3.221, -7.486], [-3.263, 5.207, -7.437], [-3.226, 10.42, -7.445], [-0.007, 5.196, -7.387], [1.632, 5.846, -6.53], [-1.64, 5.845, -6.52], [-4.868, 5.856, -6.522], [-4.841, 7.834, -6.559], [-1.628, 2.602, -6.556], [-1.615, 7.823, -6.541], [-1.622, 5.219, -4.649], [-1.621, 3.24, -4.686], [-4.859, 5.227, -4.654], [-1.619, 8.472, -4.68], [1.623, 5.224, -4.655], [1.622, 3.244, -4.687], [-3.239, 2.62, -3.74], [0.0, 5.866, -3.74], [-3.239, 7.846, -3.74], [-3.239, 5.866, -3.74], [0.0, 2.62, -3.74], [0.0, 0.64, -3.74], [0.0, 5.233, -1.87], [0.0, 3.253, -1.87], [-3.239, 5.233, -1.87], [-3.239, 3.253, -1.87], [0.0, 0.008, -1.87], [-3.239, 8.479, -1.87], [-1.619, 2.62, -0.935], [1.619, 5.866, -0.935], [-1.619, 7.846, -0.935], [-1.619, 5.866, -0.935], [1.619, 2.62, -0.935], [-4.858, 5.866, -0.935], [1.619, 5.233, 0.935], [1.619, 3.253, 0.935], [-1.619, 5.233, 0.935], [-1.619, 3.253, 0.935], [-4.858, 5.233, 0.935], [-1.619, 8.479, 0.935], [0.0, 2.62, 1.87], [0.0, 0.64, 1.87], [-3.239, 2.62, 1.87], [0.0, 5.866, 1.87], [-3.239, 7.846, 1.87], [-3.239, 5.866, 1.87], [0.0, 0.008, 3.74], [-3.239, 8.479, 3.74], [0.0, 5.233, 3.74], [0.0, 3.253, 3.74], [-3.239, 5.233, 3.74], [-3.239, 3.253, 3.74], [1.617, 2.614, 4.662], [-4.858, 5.859, 4.681], [-1.616, 2.609, 4.655], [1.617, 5.855, 4.682], [-1.618, 7.84, 4.656], [-1.618, 5.861, 4.675], [-1.609, 5.219, 6.545], [1.617, 5.226, 6.561], [-4.863, 5.229, 6.561], [-1.595, 3.243, 6.513], [-1.6, 8.474, 6.518], [1.616, 3.246, 6.526], [-3.232, 7.827, 7.404], [0.03, 7.817, 7.412], [0.004, 2.614, 7.471], [-3.226, 5.849, 7.485], [-0.006, 0.634, 7.498], [-0.006, 5.84, 7.517], [-3.203, 8.486, 9.256], [-3.179, 3.213, 9.268], [-3.228, 5.178, 9.352], [0.021, 3.272, 9.331], [3.201, 5.238, 9.393], [0.003, 5.246, 9.419], [-1.604, 7.728, 10.051], [-4.818, 7.852, 10.166], [-4.848, 5.893, 10.228], [-1.59, 2.642, 10.282], [1.612, 5.908, 10.353], [-1.657, 5.796, 10.408], [-1.273, 8.614, 11.767], [1.941, 3.608, 11.898], [-4.726, 5.399, 12.112], [-1.321, 3.314, 12.129], [1.298, 5.488, 12.323], [-1.522, 5.43, 12.409], [-0.823, 7.931, 12.778], [-4.73, 8.049, 12.918], [-1.693, 2.699, 13.258], [-3.28, 5.196, 13.999], [0.01, 6.738, 14.048], [-4.822, 6.604, 14.192], [-1.64, 5.275, 14.571], [-0.102, 3.729, 14.66], [-1.654, 9.039, 14.759], [-6.382, 5.284, 14.818], [-1.636, 2.38, 15.113], [-3.286, 7.624, 15.147], [-1.621, 6.94, 15.436], [0.002, 1.736, 15.458], [-3.332, 9.239, 16.025], [-1.667, 4.045, 15.993], [-3.154, 5.597, 16.151], [1.732, 5.62, 16.164], [-0.031, 7.848, 16.726], [1.571, 2.65, 16.754], [-4.796, 4.214, 16.786], [0.051, 4.231, 16.702], [-0.022, 1.312, 17.334], [-1.646, 6.53, 17.303], [-4.807, 5.854, 17.6], [0.048, 5.839, 17.572], [-1.625, 8.163, 18.152], [-0.024, 2.955, 18.152], [-3.143, 9.73, 18.213], [-1.54, 4.506, 18.173], [-1.668, 1.573, 18.852], [-3.283, 6.801, 18.849], [-3.178, 3.14, 18.859], [1.669, 3.154, 18.865], [-4.877, 5.463, 19.431], [-0.026, 5.462, 19.416], [-3.176, 4.783, 19.697], [1.676, 4.786, 19.706], [-0.019, 7.098, 20.27], [-4.879, 7.106, 20.258], [-1.529, 8.668, 20.285], [0.079, 3.454, 20.284], [-0.051, 0.515, 20.942], [-1.67, 5.731, 20.943], [-1.567, 2.079, 20.983], [-3.181, 7.3, 20.969], [-3.248, 4.392, 21.532], [1.597, 4.398, 21.54], [-1.561, 3.714, 21.825], [-3.184, 8.938, 21.812], [1.596, 6.034, 22.378], [-3.249, 6.038, 22.378], [0.077, 7.623, 22.383], [-4.778, 7.596, 22.37]]}}], "notes_on_the_results": {"notes": ["at electron barriers under 0.37 eV the Fermi level is inside r²SCAN's own conduction band, whose electrons may hold the barrier up"]}, "run_times": ["structure search with the learned potential PET-MAD, 4 runs (159 to 229 atoms): 618 to 1,065 s each on 16 vCPUs (AMD EPYC, Intel Xeon).", "r²SCAN relaxation in our DFT code (181 atoms): 162 s on 16 vCPUs (Intel Xeon).", "r²SCAN single point in our DFT code (181 atoms): 871 s on 16 vCPUs (Intel Xeon)."]}